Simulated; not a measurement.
{"formula": "Mg3Bi2", "space_group": "P-3m1", "property": "band gap under pressure", "method": {"name": "r²SCAN+rVV10, from cells of slightly less and more volume with the shape and atoms relaxed, at 0 K", "program": "dft", "known_error": "In our tests of r²SCAN on nine mostly stiff crystals without moments, the gap's dE/d ln V was on average 1.0 eV from the measured one and its dE/dP 7 meV per GPa, though a soft crystal's error per GPa can be many times that."}, "notes": ["The remaining notes are on the crystal's structure and ground state.", "Without spin–orbit coupling, the gap in r²SCAN+rVV10 of a compound of Pb, Bi or Po can be far wider than the real one, as it is in PbTe and Bi₂Te₃.", "With spin–orbit coupling a gap in r²SCAN+rVV10 is usually too narrow, so it needn't be nearer the real one than the gap without."], "caution": "Some of these results are doubtful; see the notes after them.", "structure": {"cell": {"a": 4.647, "c": 7.373}, "sites": [["Mg", "1a", 0, 0, 0], ["Mg", "2d", "1/3", "2/3", 0.3711], ["Bi", "2d", "1/3", "2/3", 0.7773]], "relaxed_in": "r²SCAN+rVV10", "starting_structure": "a calculated one from the Materials Project"}, "values": {"gap_slope_with_pressure_meV_per_GPa": 27.2, "gap_slope_with_log_volume_eV": -1.15, "least_direct_gap_slope_with_log_volume_eV": -4.41, "hydrostatic_bulk_modulus_GPa": 42.3}, "measured": ["The measured bulk modulus is 37 GPa, at room temperature, by high-pressure x-ray diffraction, on a powder (Peng, thesis, 2021).", "Crystals usually soften as they warm, so a modulus that is measured at room temperature tends to lie below the true one at 0 K.", "Measured: bulk modulus 38.4 GPa (resonant ultrasound spectroscopy)."], "ground_state": {"method": "r²SCAN+rVV10", "program": "dft", "energy_above_hull_meV_per_atom": 0, "band_gap_eV": 0.26, "band_gap_with_spin_orbit_eV": 0.0, "magnetic_order": "none"}, "notes_on_the_results": {"notes": ["With 1% less and more volume (steps of 0.01 in ln V), and the shape and atoms relaxed, the pressure changes by +0.43 and −0.41 GPa, which is a bulk modulus of 42.3 GPa. Each 1% of volume changes a by 0.32% and c by 0.35%.", "The r²SCAN+rVV10 gap changes by +11 meV when squeezed and by −12 meV when stretched, so dE/d ln V is −1.15 eV and dE/dP is 27.2 meV per GPa.", "The least direct gap changes by +44 meV when squeezed and by −44 meV when stretched, so its dE/d ln V is −4.41 eV and its dE/dP is 104.5 meV per GPa.", "Spin–orbit coupling closes the gap in r²SCAN+rVV10, so these values, which leave it out, may be far off."]}, "run_times": {"this_property": ["r²SCAN+rVV10 relaxation in a fixed cell, 5 runs (5 atoms, 320 k-points): from 7 s (1 step) to 41 s (3 steps) on 4 vCPUs (AMD EPYC), summing to 1.7 min.", "r²SCAN+rVV10 single point with band energies, 3 runs (5 atoms, 240 k-points, bands at 119 k-points): 7 s each on 4 vCPUs (AMD EPYC), summing to 21 s.", "Together these used 8.1 vCPU-minutes."]}}